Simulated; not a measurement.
{"material": "amorphous Nd₂O₃ on 3C-SiC", "family": "amorphous insulators on silicon, germanium and other cubic channels", "design": {"channel": "3C-SiC", "host": "Nd", "guest": null, "share": 0.4, "nitrogen": 0}, "what": "one periodic stack of amorphous Nd₂O₃ and 3C-SiC(001), with two interfaces", "formula": "Nd30C60O65Si70", "method": "A stack is periodic, with two abrupt interfaces on 3C-SiC(001), and has no native oxide, interlayer, hydrogen or fixed charge. Both of the channel's faces end in Si. The insulator has just enough extra anions to take the electrons of the faces' cut bonds. The insulator was melted and quenched between the faces by the learned potential PET-MAD, with every mass set to 25 u, under restraints that keep the channel whole, its back bonds free of anions, the anions apart and the film unpolarised. Then r²SCAN relaxed it for up to about eight steps at one k-point, with the channel's inner planes held, and lined up the two sides by the potentials at their atoms. The insulator's edges are medians over 6 cells of the glass alone, which PET-MAD quenched and r²SCAN relaxed. They are from PBE0 with 1/ε∞ of exact exchange, in one snapshot of PET-MAD's zero-point and 300 K vibrations. The channel's edges are HSE06's at r²SCAN's lattice, with the valence edge raised as spin–orbit coupling raises r²SCAN's. The code is our DFT code, but for the channel's lattice and spin–orbit shift and the glass's ε∞, which are VASP's.", "check_against_measurements": {"summary": "This method failed its check, against internal photoemission from one group on 12 channels and photoemission from seven groups on silicon. Between channels, a change in the insulator's conduction edge over the channel's valence edge was 0.68 eV off (root mean square), where 0.5 was allowed and predicting no change gives 0.70. A change of insulator was 0.69 eV off for electrons, against 0.64, and 0.87 for holes, against 0.92. Without silica, both were about twice as far off as predicting no change. Against internal photoemission, the conduction edges of insulators other than silica lay 0.5 eV too low on silicon, on average, and 0.5 eV too high on germanium. Barriers for holes were 0.7 eV too high on average, and Al₂O₃'s and HfO₂'s on silicon 0.9 to 2.3 eV too high. Nine of the alloy channels weren't compared, SiGe among them. The channel's gap, which the barrier for electrons subtracts, is unchecked, as are the density, the permittivity and the bonds.", "properties": {}}, "known_limit": "Where our DFT code holds a lanthanide's 4f shell in the core, it uses pslibrary's PAW files with an added f projector. That projector was set by agreement with VASP, so a repeat in VASP isn't wholly independent.", "caveats": ["The potential feels no long-range field, and it sets where the ions near the interface end up, and so the interface's dipole. Melting eight pairs again in r²SCAN moved their mean barriers by up to 0.7 eV, and the standard errors leave that out.", "A stack has a gap if r²SCAN gives it over 0.3 eV at its one k-point. The others are averaged in, and the mean is unsound if they are the majority.", "The learned potential treated Nd as La. DFT has Nd with its 4f shell in the core, so the edges leave out any 4f levels.", "By our own rule, a cell is partly crystallised if its cations' strongest Bragg peak is over half a perfect crystal's. Glassy ones have 0.15 to 0.4 of it, and some lie between.", "The hybrid's gaps of these glasses can miss those of real films by about 2 eV either way. Silica's is 9.9 eV against a measured 8.9 (Afanas'ev and Stesmans, 2000)."], "caution": "Some of these results are doubtful; see the notes after them.", "this_stack": {"electron_barrier_ev": 2.472, "hole_barrier_ev": 0.259, "r2scan_gap_at_one_k_point_ev": 2.107}, "mean_of_all_stacks": {"electron_barrier_ev": 2.502, "hole_barrier_ev": 0.229, "percent_with_a_gap": 100.0}, "partly_crystallised": false, "strongest_bragg_peak_of_the_cations": 0.473, "mean_atom_of_the_channel_faces": {"bonds_to_insulator_anions": 2.0, "bonds_to_insulator_cations": 0.0, "bonds_along_the_face": 0.0, "share_with_under_four_bonds": 0.0}, "largest_force_left_ev_angstrom": 0.067, "quench_ps": 13.8, "structure_from_learned_potential": {"lattice_angstrom": [[8.708, 4.354, 0.0], [-4.354, 8.708, 0.0], [0.0, 0.0, 32.489]], "sites_fractional": [["Si", 0.0331, 0.0097, 0.4071], ["Si", 0.3174, 0.1069, 0.3965], ["Si", 0.1792, 0.3941, 0.397], ["Si", 0.4663, 0.4892, 0.4064], ["Si", 0.3875, 0.7947, 0.3962], ["Si", 0.6727, 0.8938, 0.4057], ["Si", 0.6048, 0.2011, 0.4002], ["Si", 0.8946, 0.299, 0.4004], ["Si", 0.8266, 0.6098, 0.4077], ["Si", 0.1111, 0.7056, 0.3973], ["C", 0.2496, 0.2512, 0.3658], ["C", 0.3511, 0.9508, 0.3657], ["C", 0.4448, 0.6408, 0.3689], ["C", 0.5453, 0.3532, 0.3707], ["C", 0.6498, 0.047, 0.3694], ["C", 0.7498, 0.7504, 0.3731], ["C", 0.8491, 0.4552, 0.3707], ["C", 0.9529, 0.1464, 0.3709], ["C", 0.0556, 0.8594, 0.3693], ["C", 0.1459, 0.55, 0.3661], ["Si", 0.0981, 0.1979, 0.334], ["Si", 0.2, 0.9026, 0.3333], ["Si", 0.2985, 0.5972, 0.3334], ["Si", 0.4008, 0.3021, 0.3339], ["Si", 0.503, 0.9999, 0.3336], ["Si", 0.601, 0.6962, 0.3365], ["Si", 0.6979, 0.4041, 0.3362], ["Si", 0.8019, 0.0964, 0.3359], ["Si", 0.8991, 0.804, 0.3366], ["Si", 0.9956, 0.5007, 0.334], ["C", 0.15, 0.05, 0.3015], ["C", 0.45, 0.15, 0.3015], ["C", 0.35, 0.45, 0.3015], ["C", 0.65, 0.55, 0.3015], ["C", 0.55, 0.85, 0.3015], ["C", 0.85, 0.95, 0.3015], ["C", 0.75, 0.25, 0.3015], ["C", 0.05, 0.35, 0.3015], ["C", 0.95, 0.65, 0.3015], ["C", 0.25, 0.75, 0.3015], ["Si", 0.0, 0.0, 0.268], ["Si", 0.3, 0.1, 0.268], ["Si", 0.2, 0.4, 0.268], ["Si", 0.5, 0.5, 0.268], ["Si", 0.4, 0.8, 0.268], ["Si", 0.7, 0.9, 0.268], ["Si", 0.6, 0.2, 0.268], ["Si", 0.9, 0.3, 0.268], ["Si", 0.8, 0.6, 0.268], ["Si", 0.1, 0.7, 0.268], ["C", 0.25, 0.25, 0.2345], ["C", 0.35, 0.95, 0.2345], ["C", 0.45, 0.65, 0.2345], ["C", 0.55, 0.35, 0.2345], ["C", 0.65, 0.05, 0.2345], ["C", 0.75, 0.75, 0.2345], ["C", 0.85, 0.45, 0.2345], ["C", 0.95, 0.15, 0.2345], ["C", 0.05, 0.85, 0.2345], ["C", 0.15, 0.55, 0.2345], ["Si", 0.1, 0.2, 0.201], ["Si", 0.2, 0.9, 0.201], ["Si", 0.3, 0.6, 0.201], ["Si", 0.4, 0.3, 0.201], ["Si", 0.5, 1.0, 0.201], ["Si", 0.6, 0.7, 0.201], ["Si", 0.7, 0.4, 0.201], ["Si", 0.8, 0.1, 0.201], ["Si", 0.9, 0.8, 0.201], ["Si", 1.0, 0.5, 0.201], ["C", 0.15, 0.05, 0.1675], ["C", 0.45, 0.15, 0.1675], ["C", 0.35, 0.45, 0.1675], ["C", 0.65, 0.55, 0.1675], ["C", 0.55, 0.85, 0.1675], ["C", 0.85, 0.95, 0.1675], ["C", 0.75, 0.25, 0.1675], ["C", 0.05, 0.35, 0.1675], ["C", 0.95, 0.65, 0.1675], ["C", 0.25, 0.75, 0.1675], ["Si", 0.0, 0.0, 0.134], ["Si", 0.3, 0.1, 0.134], ["Si", 0.2, 0.4, 0.134], ["Si", 0.5, 0.5, 0.134], ["Si", 0.4, 0.8, 0.134], ["Si", 0.7, 0.9, 0.134], ["Si", 0.6, 0.2, 0.134], ["Si", 0.9, 0.3, 0.134], ["Si", 0.8, 0.6, 0.134], ["Si", 0.1, 0.7, 0.134], ["C", 0.25, 0.25, 0.1005], ["C", 0.35, 0.95, 0.1005], ["C", 0.45, 0.65, 0.1005], ["C", 0.55, 0.35, 0.1005], ["C", 0.65, 0.05, 0.1005], ["C", 0.75, 0.75, 0.1005], ["C", 0.85, 0.45, 0.1005], ["C", 0.95, 0.15, 0.1005], ["C", 0.05, 0.85, 0.1005], ["C", 0.15, 0.55, 0.1005], ["Si", 0.0991, 0.2001, 0.0672], ["Si", 0.2, 0.9007, 0.0689], ["Si", 0.3006, 0.601, 0.0675], ["Si", 0.4028, 0.3052, 0.066], ["Si", 0.4992, 0.0052, 0.0686], ["Si", 0.5987, 0.6985, 0.0663], ["Si", 0.6994, 0.3997, 0.0633], ["Si", 0.8012, 0.1, 0.0677], ["Si", 0.9008, 0.7958, 0.0689], ["Si", 0.9968, 0.4957, 0.0662], ["C", 0.1523, 0.0478, 0.0346], ["C", 0.4528, 0.1534, 0.0326], ["C", 0.3512, 0.4569, 0.0311], ["C", 0.6451, 0.5523, 0.0259], ["C", 0.5474, 0.8564, 0.0361], ["C", 0.8533, 0.9453, 0.0365], ["C", 0.7535, 0.2433, 0.0305], ["C", 0.0472, 0.3445, 0.0303], ["C", 0.9466, 0.648, 0.0342], ["C", 0.2489, 0.7543, 0.0349], ["Si", 0.0059, 0.9805, 0.0042], ["Si", 0.2984, 0.1069, 0.0024], ["Si", 0.2, 0.4022, 0.0004], ["Si", 0.4769, 0.5343, 0.9909], ["Si", 0.3943, 0.8243, 0.004], ["Si", 0.7005, 0.9016, 0.0057], ["Si", 0.6072, 0.1805, 0.9974], ["Si", 0.9084, 0.2656, 0.9945], ["Si", 0.7992, 0.6226, 0.9956], ["Si", 0.1008, 0.6922, 0.0042], ["O", 0.8899, 0.3048, 0.5262], ["Nd", 0.7583, 0.1184, 0.5644], ["O", 0.4863, 0.5102, 0.5425], ["O", 0.2865, 0.081, 0.5288], ["O", 0.1974, 0.3877, 0.5331], ["O", 0.0681, 0.7029, 0.6113], ["O", 0.9809, 0.6658, 0.4253], ["O", 0.9542, 0.3554, 0.6239], ["Nd", 0.5539, 0.4838, 0.8161], ["O", 0.4565, 0.5592, 0.7521], ["O", 0.871, 0.3242, 0.9508], ["Nd", 0.4098, 0.2801, 0.9027], ["O", 0.287, 0.1713, 0.7226], ["O", 0.748, 0.2543, 0.4256], ["O", 0.9792, 0.9957, 0.5432], ["Nd", 0.6823, 0.8686, 0.8232], ["Nd", 0.3691, 0.1009, 0.7869], ["O", 0.1547, 0.554, 0.9772], ["Nd", 0.1168, 0.213, 0.6604], ["O", 0.768, 0.5907, 0.4528], ["O", 0.4581, 0.1494, 0.4243], ["O", 0.8709, 0.9949, 0.7893], ["O", 0.2532, 0.1786, 0.8468], ["O", 0.957, 0.2268, 0.7195], ["Nd", 0.079, 0.175, 0.503], ["Nd", 0.6854, 0.4338, 0.5046], ["O", 0.4376, 0.7332, 0.8349], ["Nd", 0.1955, 0.8731, 0.5638], ["O", 0.5161, 0.8419, 0.4241], ["Nd", 0.2854, 0.7133, 0.7738], ["Nd", 0.5739, 0.7294, 0.5768], ["O", 0.4426, 0.4763, 0.9456], ["O", 0.0419, 0.3445, 0.4254], ["O", 0.2508, 0.2515, 0.9756], ["O", 0.7928, 0.6152, 0.5441], ["O", 0.8344, 0.9303, 0.8788], ["O", 0.358, 0.4634, 0.8597], ["O", 0.6289, 0.2911, 0.5961], ["Nd", 0.8744, 0.8065, 0.4984], ["O", 0.1444, 0.8504, 0.8883], ["O", 0.2517, 0.7473, 0.4242], ["Nd", 0.3101, 0.5802, 0.4984], ["O", 0.1884, 0.0685, 0.4255], ["Nd", 0.8667, 0.8331, 0.6391], ["Nd", 0.1182, 0.3928, 0.8436], ["O", 0.6727, 0.9569, 0.6169], ["O", 0.1863, 0.9349, 0.7859], ["O", 0.5788, 0.254, 0.9548], ["O", 0.527, 0.2875, 0.7722], ["O", 0.308, 0.4396, 0.4253], ["O", 0.5795, 0.1931, 0.5181], ["O", 0.6829, 0.6456, 0.6427], ["O", 0.3751, 0.829, 0.6136], ["Nd", 0.0036, 0.5083, 0.5658], ["O", 0.3919, 0.7895, 0.5244], ["O", 0.9458, 0.2314, 0.8563], ["O", 0.1006, 0.6931, 0.5214], ["O", 0.7718, 0.4947, 0.716], ["O", 0.7112, 0.6637, 0.7951], ["O", 0.3467, 0.9642, 0.9768], ["Nd", 0.4194, 0.3577, 0.7105], ["O", 0.1425, 0.5127, 0.7832], ["O", 0.5732, 0.989, 0.7729], ["O", 0.9616, 0.1084, 0.9753], ["O", 0.5997, 0.2749, 0.8633], ["Nd", 0.0525, 0.0168, 0.8448], ["O", 0.5214, 0.5152, 0.4516], ["Nd", 0.4826, 0.0087, 0.6595], ["Nd", 0.7382, 0.3987, 0.6492], ["O", 0.3367, 0.1739, 0.6291], ["O", 0.9775, 0.9868, 0.4525], ["Nd", 0.241, 0.6984, 0.6629], ["Nd", 0.7292, 0.1621, 0.7491], ["Nd", 0.0095, 0.4828, 0.7277], ["O", 0.7262, 0.9346, 0.4498], ["O", 0.6606, 0.0314, 0.977], ["Nd", 0.6432, 0.6999, 0.7221], ["O", 0.2088, 0.4555, 0.6822], ["O", 0.0509, 0.9799, 0.6582], ["O", 0.8656, 0.5725, 0.954], ["O", 0.4386, 0.6987, 0.9741], ["Nd", 0.3137, 0.676, 0.8947], ["Nd", 0.9454, 0.7369, 0.909], ["Nd", 0.7779, 0.1835, 0.9026], ["O", 0.6081, 0.2121, 0.6886], ["Nd", 0.0161, 0.9553, 0.7324], ["O", 0.6753, 0.9011, 0.533], ["Nd", 0.4967, 0.9839, 0.4933], ["Nd", 0.4051, 0.2773, 0.5664], ["O", 0.4104, 0.8107, 0.7044], ["O", 0.7437, 0.7745, 0.9768], ["O", 0.0964, 0.7214, 0.7197], ["O", 0.7982, 0.8794, 0.7046], ["O", 0.0508, 0.8353, 0.9779], ["O", 0.0979, 0.5779, 0.8835]]}, "structure_after_r2scan": {"lattice_angstrom": [[8.708, 4.354, 0.0], [-4.354, 8.708, 0.0], [0.0, 0.0, 32.489]], "sites_fractional": [["Si", 0.0332, 0.0096, 0.4082], ["Si", 0.3179, 0.1066, 0.3976], ["Si", 0.1806, 0.3944, 0.3981], ["Si", 0.4686, 0.4884, 0.4079], ["Si", 0.3877, 0.795, 0.3971], ["Si", 0.6752, 0.8914, 0.4065], ["Si", 0.6051, 0.2003, 0.4009], ["Si", 0.8957, 0.2986, 0.401], ["Si", 0.8263, 0.6068, 0.4087], ["Si", 0.1108, 0.7054, 0.3982], ["C", 0.2506, 0.2514, 0.3665], ["C", 0.3511, 0.9508, 0.3661], ["C", 0.4454, 0.6408, 0.3696], ["C", 0.5457, 0.3526, 0.3711], ["C", 0.6506, 0.0459, 0.37], ["C", 0.7496, 0.7483, 0.3734], ["C", 0.8502, 0.4542, 0.3708], ["C", 0.9536, 0.146, 0.3712], ["C", 0.056, 0.8591, 0.3697], ["C", 0.146, 0.5497, 0.3667], ["Si", 0.099, 0.1979, 0.3347], ["Si", 0.2, 0.9029, 0.3339], ["Si", 0.2989, 0.5969, 0.3342], ["Si", 0.401, 0.3024, 0.3344], ["Si", 0.5032, 0.9995, 0.3342], ["Si", 0.6009, 0.6959, 0.337], ["Si", 0.6984, 0.4039, 0.3367], ["Si", 0.8022, 0.0962, 0.3365], ["Si", 0.8993, 0.8033, 0.3372], ["Si", 0.9961, 0.5007, 0.3344], ["C", 0.15, 0.05, 0.3015], ["C", 0.45, 0.15, 0.3015], ["C", 0.35, 0.45, 0.3015], ["C", 0.65, 0.55, 0.3015], ["C", 0.55, 0.85, 0.3015], ["C", 0.85, 0.95, 0.3015], ["C", 0.75, 0.25, 0.3015], ["C", 0.05, 0.35, 0.3015], ["C", 0.95, 0.65, 0.3015], ["C", 0.25, 0.75, 0.3015], ["Si", 0.0, 0.0, 0.268], ["Si", 0.3, 0.1, 0.268], ["Si", 0.2, 0.4, 0.268], ["Si", 0.5, 0.5, 0.268], ["Si", 0.4, 0.8, 0.268], ["Si", 0.7, 0.9, 0.268], ["Si", 0.6, 0.2, 0.268], ["Si", 0.9, 0.3, 0.268], ["Si", 0.8, 0.6, 0.268], ["Si", 0.1, 0.7, 0.268], ["C", 0.25, 0.25, 0.2345], ["C", 0.35, 0.95, 0.2345], ["C", 0.45, 0.65, 0.2345], ["C", 0.55, 0.35, 0.2345], ["C", 0.65, 0.05, 0.2345], ["C", 0.75, 0.75, 0.2345], ["C", 0.85, 0.45, 0.2345], ["C", 0.95, 0.15, 0.2345], ["C", 0.05, 0.85, 0.2345], ["C", 0.15, 0.55, 0.2345], ["Si", 0.1, 0.2, 0.201], ["Si", 0.2, 0.9, 0.201], ["Si", 0.3, 0.6, 0.201], ["Si", 0.4, 0.3, 0.201], ["Si", 0.5, 1.0, 0.201], ["Si", 0.6, 0.7, 0.201], ["Si", 0.7, 0.4, 0.201], ["Si", 0.8, 0.1, 0.201], ["Si", 0.9, 0.8, 0.201], ["Si", 1.0, 0.5, 0.201], ["C", 0.15, 0.05, 0.1675], ["C", 0.45, 0.15, 0.1675], ["C", 0.35, 0.45, 0.1675], ["C", 0.65, 0.55, 0.1675], ["C", 0.55, 0.85, 0.1675], ["C", 0.85, 0.95, 0.1675], ["C", 0.75, 0.25, 0.1675], ["C", 0.05, 0.35, 0.1675], ["C", 0.95, 0.65, 0.1675], ["C", 0.25, 0.75, 0.1675], ["Si", 0.0, 0.0, 0.134], ["Si", 0.3, 0.1, 0.134], ["Si", 0.2, 0.4, 0.134], ["Si", 0.5, 0.5, 0.134], ["Si", 0.4, 0.8, 0.134], ["Si", 0.7, 0.9, 0.134], ["Si", 0.6, 0.2, 0.134], ["Si", 0.9, 0.3, 0.134], ["Si", 0.8, 0.6, 0.134], ["Si", 0.1, 0.7, 0.134], ["C", 0.25, 0.25, 0.1005], ["C", 0.35, 0.95, 0.1005], ["C", 0.45, 0.65, 0.1005], ["C", 0.55, 0.35, 0.1005], ["C", 0.65, 0.05, 0.1005], ["C", 0.75, 0.75, 0.1005], ["C", 0.85, 0.45, 0.1005], ["C", 0.95, 0.15, 0.1005], ["C", 0.05, 0.85, 0.1005], ["C", 0.15, 0.55, 0.1005], ["Si", 0.099, 0.2002, 0.0667], ["Si", 0.2, 0.9005, 0.0683], ["Si", 0.3006, 0.6008, 0.0668], ["Si", 0.4033, 0.305, 0.0655], ["Si", 0.4993, 0.005, 0.068], ["Si", 0.5991, 0.6974, 0.0654], ["Si", 0.6995, 0.3996, 0.0625], ["Si", 0.8009, 0.1, 0.0672], ["Si", 0.9007, 0.7957, 0.0684], ["Si", 0.9968, 0.4961, 0.0657], ["C", 0.1518, 0.0478, 0.0346], ["C", 0.4532, 0.1534, 0.0326], ["C", 0.3516, 0.4562, 0.0313], ["C", 0.647, 0.5511, 0.025], ["C", 0.5467, 0.8554, 0.0362], ["C", 0.8531, 0.945, 0.0365], ["C", 0.753, 0.2431, 0.0306], ["C", 0.0474, 0.3448, 0.0305], ["C", 0.9468, 0.6486, 0.0342], ["C", 0.2484, 0.7539, 0.0347], ["Si", 0.0049, 0.9821, 0.0039], ["Si", 0.2989, 0.1066, 0.0021], ["Si", 0.2011, 0.4011, 0.0001], ["Si", 0.4761, 0.532, 0.9898], ["Si", 0.3944, 0.8224, 0.0035], ["Si", 0.6997, 0.9007, 0.0057], ["Si", 0.6076, 0.1804, 0.9964], ["Si", 0.9071, 0.2678, 0.9946], ["Si", 0.8033, 0.6239, 0.9939], ["Si", 0.0998, 0.692, 0.0035], ["O", 0.8979, 0.2948, 0.5278], ["Nd", 0.7637, 0.1047, 0.5626], ["O", 0.4977, 0.4979, 0.5441], ["O", 0.2972, 0.0694, 0.5275], ["O", 0.2081, 0.3779, 0.5331], ["O", 0.0842, 0.6997, 0.6103], ["O", 0.9793, 0.668, 0.426], ["O", 0.9733, 0.3661, 0.6249], ["Nd", 0.5504, 0.4974, 0.8111], ["O", 0.4612, 0.5568, 0.7456], ["O", 0.8684, 0.3305, 0.9517], ["Nd", 0.4321, 0.2848, 0.8982], ["O", 0.3063, 0.1589, 0.7174], ["O", 0.749, 0.2534, 0.4257], ["O", 0.9891, 0.9834, 0.5424], ["Nd", 0.7336, 0.8802, 0.8117], ["Nd", 0.3877, 0.0984, 0.7819], ["O", 0.1558, 0.553, 0.9779], ["Nd", 0.1331, 0.2143, 0.6581], ["O", 0.7721, 0.578, 0.4537], ["O", 0.4594, 0.1475, 0.4253], ["O", 0.9027, 0.0132, 0.7849], ["O", 0.2763, 0.1795, 0.8428], ["O", 0.983, 0.2302, 0.717], ["Nd", 0.0863, 0.1622, 0.5046], ["Nd", 0.6956, 0.4276, 0.507], ["O", 0.4237, 0.7146, 0.8287], ["Nd", 0.2095, 0.8599, 0.5619], ["O", 0.516, 0.8443, 0.4249], ["Nd", 0.2933, 0.7123, 0.7672], ["Nd", 0.5865, 0.7256, 0.5776], ["O", 0.4374, 0.472, 0.9453], ["O", 0.0427, 0.3435, 0.4259], ["O", 0.2511, 0.2504, 0.9761], ["O", 0.8061, 0.6064, 0.5439], ["O", 0.8536, 0.9354, 0.874], ["O", 0.3624, 0.4609, 0.8592], ["O", 0.6406, 0.2734, 0.5953], ["Nd", 0.8843, 0.8003, 0.4996], ["O", 0.1599, 0.8605, 0.8882], ["O", 0.2519, 0.747, 0.4248], ["Nd", 0.324, 0.5682, 0.5005], ["O", 0.1885, 0.069, 0.4265], ["Nd", 0.8875, 0.8266, 0.6399], ["Nd", 0.1378, 0.3975, 0.8399], ["O", 0.6889, 0.939, 0.617], ["O", 0.2024, 0.9355, 0.7822], ["O", 0.5805, 0.2517, 0.9536], ["O", 0.5327, 0.2954, 0.7705], ["O", 0.3088, 0.4414, 0.4266], ["O", 0.5892, 0.18, 0.5174], ["O", 0.6882, 0.6234, 0.6419], ["O", 0.3879, 0.8219, 0.6118], ["Nd", 0.0163, 0.5013, 0.5644], ["O", 0.4044, 0.7782, 0.5242], ["O", 0.976, 0.2331, 0.8578], ["O", 0.1128, 0.6836, 0.5207], ["O", 0.7793, 0.4615, 0.7166], ["O", 0.7109, 0.6635, 0.7894], ["O", 0.3467, 0.9632, 0.9775], ["Nd", 0.434, 0.3492, 0.7079], ["O", 0.1468, 0.5115, 0.7794], ["O", 0.6019, 0.0133, 0.7735], ["O", 0.9603, 0.1112, 0.9756], ["O", 0.6266, 0.2954, 0.8629], ["Nd", 0.0808, 0.0231, 0.8412], ["O", 0.5253, 0.5082, 0.4532], ["Nd", 0.4918, 0.0036, 0.6577], ["Nd", 0.7527, 0.3882, 0.6465], ["O", 0.3483, 0.1673, 0.6258], ["O", 0.979, 0.9872, 0.4538], ["Nd", 0.2613, 0.6864, 0.6602], ["Nd", 0.7452, 0.1954, 0.7467], ["Nd", 0.0257, 0.4807, 0.7221], ["O", 0.7324, 0.9223, 0.4508], ["O", 0.6604, 0.0303, 0.9775], ["Nd", 0.6555, 0.6781, 0.7171], ["O", 0.2277, 0.4503, 0.6793], ["O", 0.0485, 0.991, 0.6556], ["O", 0.8807, 0.5858, 0.9528], ["O", 0.4382, 0.6965, 0.9738], ["Nd", 0.317, 0.6749, 0.8896], ["Nd", 0.9642, 0.75, 0.9069], ["Nd", 0.7992, 0.1938, 0.8992], ["O", 0.6236, 0.2074, 0.6869], ["Nd", 0.0355, 0.9587, 0.7286], ["O", 0.6857, 0.8904, 0.5329], ["Nd", 0.5072, 0.9711, 0.4939], ["Nd", 0.4172, 0.2633, 0.5638], ["O", 0.4283, 0.8125, 0.7019], ["O", 0.7404, 0.7736, 0.9769], ["O", 0.1156, 0.7214, 0.7134], ["O", 0.83, 0.8409, 0.7064], ["O", 0.0502, 0.837, 0.9777], ["O", 0.1023, 0.5858, 0.8789]]}, "definitions": "The barrier for holes is the channel's valence edge less the insulator's, and that for electrons is the insulator's conduction edge less the channel's. By our own rule, the glass's valence edge passes over one filled level for every 20 anions, which in oxides usually puts it 0.2 to 0.7 eV under the highest, and with nitrogen can put it further. Its conduction edge passes over up to as many empty levels that are spread over fewer than ten atoms.", "notes_on_the_results": {"caveats": ["Half or more of this design's stacks partly crystallised, so its mean barriers aren't those of a wholly amorphous insulator."]}, "run_times": ["r²SCAN and HSE06 on the channel's crystal in our DFT code (8 atoms): 9 s on 16 vCPUs (AMD EPYC).", "melt, quench and vibrations of the glass with PET-MAD, 6 runs (95 atoms): 1,860 to 2,078 s each on 4 vCPUs (AMD EPYC).", "r²SCAN relaxation of the glass in our DFT code, 6 runs (95 atoms): 143 to 691 s each on 16 vCPUs (AMD EPYC, Intel Xeon).", "levels of the glass in our DFT code, once with HSE06 and twice with dielectric-dependent PBE0, 6 runs (95 atoms): 255 to 420 s each on 16 vCPUs (AMD EPYC, Intel Xeon).", "melt and quench of the insulator on the channel with PET-MAD, 10 runs (225 atoms): 916 to 1,256 s each on 16 vCPUs (AMD EPYC).", "r²SCAN relaxation of the stack in our DFT code, 10 runs (225 atoms): 116 to 442 s each on 16 vCPUs (AMD EPYC, Intel Xeon)."]}